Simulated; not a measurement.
{"formula": "TmAgS2", "space_group": "I4_1md", "property": "large polarons", "method": {"name": "r²SCAN, by Fröhlich's model and Feynman's solution of it, from the band masses, the Born charges and the vibrations at Γ", "program": "our DFT code", "known_error": "In our tests on six simple semiconductors and halides, the electrons' coupling lay within 20% of the value that follows from measurements in five (listed by Devreese, arXiv:cond-mat/0004497) and was half of it in CuCl (whose measured phonon we took from memory), and holes, edges of d or f bands and compounds of Pb, Bi or Po weren't tested; none of those tests used our PAW files with 4f in the core."}, "notes": ["With 4f held in the core, the band edges are those of the other electrons, and the real crystal may have a 4f level between them.", "Masses are in electron masses, at the polar phonons' energy from each band edge, and α is the Fröhlich coupling. The model leaves out short-range forces, which can trap a carrier whatever its α.", "Here k is in the reciprocal vectors of the cell that is given.", "The remaining notes are on the crystal's structure and ground state.", "A real form can lie above another if it is made at high pressure or temperature. DFT can also misrank two forms, as r²SCAN puts rutile above anatase, and hcp Co above bcc.", "Tm is calculated as trivalent, with its 4f electrons held in the core, so their moment and levels are left out. Its PAW file is pslibrary's, regenerated with an added f projector that was set by agreement with VASP.", "Tm's empty 4f level may really lie below the conduction band, and narrow the gap.", "r²SCAN puts Cu's and Ag's filled d levels too high, so such a compound's gap is typically 0.6 to 1.1 eV too narrow, and can close."], "caution": "Some of these results are doubtful; see the notes after them.", "values": {"electron_frohlich_coupling": null, "electron_polaron_binding_meV": null, "electron_polaron_mass_m_e": null, "hole_frohlich_coupling": null, "hole_polaron_binding_meV": null, "hole_polaron_mass_m_e": null, "mean_longitudinal_polar_phonon_meV": null}, "structure": {"cell": {"a": 5.354, "c": 11.871}, "sites": [["Ag", "4a", 0, 0, 0], ["Tm", "4a", 0, 0, 0.4624], ["S", "4a", 0, 0, 0.233], ["S", "4a", 0, 0, 0.6876]], "relaxed_in": "r²SCAN", "starting_structure": "a calculated one from the Materials Project"}, "ground_state": {"method": "r²SCAN", "program": "our DFT code", "energy_above_hull_meV_per_atom": 18, "magnetic_order_without_4f_moments": "none"}, "notes_on_the_results": {"notes": ["A polar vibration is so soft that the coupling depends on small errors in the forces. The lowest polar one lies at 12 cm⁻¹, and its kinetic energy is 87% Ag. Adding (2.5 meV)² to the square of each vibration's energy changes the coupling by more than our limit of 8%.", "ε∞ is 6.85 and ε₀ is 20.9, and 1/ε∞ − 1/ε₀, as a mean over directions, is 0.0981. The longitudinal polar modes that screen most lie between 6 and 40 meV. One mean stands for them only roughly. Of all this, only ε∞ counts as a value.", "Electrons, at Γ: the conductivity mass is 0.28, and α uses ⟨√m⟩² = 0.28. Summed over the polar modes, α is 1.31, and with a mean phonon of 25 meV the length √(ħ/2mω) is 23.1 Å. The polaron is bound by 34.0 meV, and its mass is 0.36. None of these numbers for the electrons counts as a value, since they rest on that soft vibration.", "Holes, at the zone-boundary point k = (0.5, 0.5, 0): the conductivity mass is 0.59, and α uses ⟨√m⟩² = 0.64, over 2 bands. Summed over the polar modes, α is 1.98, and with a mean phonon of 26 meV the length √(ħ/2mω) is 15.2 Å. The polaron is bound by 52.1 meV, and its mass is 0.92. With the band's anisotropy, the coupling is taken to add to the polaron's mass as α = 2.29 would in a round band. The bands' mixing, which is left out, would make the polaron heavier. By direction and band, the masses run from about 0.24 to 2.6 or more, so one mass stands for them only roughly. None of these numbers for the holes counts as a value, since they rest on that soft vibration.", "The lowest vibration at Γ, at 12 cm⁻¹, is too near zero to tell whether the crystal would distort.", "With so narrow a calculated gap, ε∞ and a light band's mass can be far off, and the polarons' values with them.", "The remaining notes are on the crystal's structure and ground state.", "The crystal lies 18 meV per atom above another structure of this formula, one built by analogy in space group Pnma."]}, "run_times": {"this_property": ["Our DFT code, r²SCAN DFPT Γ-point phonons, permittivity and Born charges with their ground state (8 atoms, 5×5×5 k-mesh, 6×6×6 k-mesh for the field's response in a reduced basis, 8×8×8 k-mesh for the sum of the electric susceptibility): 3.2 min on 16 vCPUs (Intel Xeon).", "Our DFT code, r²SCAN DFPT Γ-point phonons with their ground state (8 atoms, 392 k-points): 6.0 min on 16 vCPUs (Intel Xeon).", "Our DFT code, r²SCAN single point with band energies, 2 runs (8 atoms, 75 k-points): 13 s (bands at 42 k-points) and 14 s (bands at 49 k-points) on 4 vCPUs (Intel Xeon).", "Together these used 2.5 vCPU-hours."]}}